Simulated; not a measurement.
{"formula": "TlNpCl5", "space_group": "C2/c", "property": "Mössbauer parameters", "of": {"nucleus": "237Np"}, "method": {"name": "r²SCAN", "program": "dft", "known_error": "In our tests its isomer shifts missed 6 measured ones by 6 mm/s on average, of a range of 92."}, "notes": ["The parameters are for atoms at rest. They are calculated with harder PAW data than usual. Velocities are for the γ ray of 59.54 keV. They are calculated without the U, on the structure and in the magnetic order that r²SCAN+U gave. The coupling is eQVzz, for the ground level's tabulated quadrupole moment Q of +3886 mb (Stone, IAEA, INDC(NDS)-0833, 2021).", "The isomer shift is against NpAl₂, from the density at the nucleus by a straight line that is fitted to the measured shifts of 6 sites. So few sites, of which only one is in a metal, make the known error itself unsure. The one of Np(VI) was missed by 16 mm/s when it was left out of the fit. We haven't compared this nucleus's calculated couplings with measured ones.", "Spin–orbit coupling is left out, which can move the gradients at and beside Tl and Np. In our tests it moved some heavy elements' by next to nothing, and Bi's in Bi₂Se₃ by over half.", "The gradients are those of the magnetic state, whose order, uneven filling of the orbitals or slight distortion can give a site a gradient or an asymmetry that the structure's symmetry forbids.", "The remaining notes are on the crystal's structure and ground state.", "The ground state's moments on neptunium are the spins alone, without the orbital moments that spin–orbit coupling brings. The real moments on neptunium, and their order, may be quite different, or they may vanish.", "With spin–orbit coupling a gap in r²SCAN+U is usually too narrow, so it needn't be nearer the real one than the gap without.", "r²SCAN+U can choose the wrong magnetic order, or give one to a crystal that really has none."], "caution": "The crystal's structure or ground state is in some doubt; see the notes after the results.", "structure": {"cell": {"a": 11.951, "b": 8.262, "c": 10.677, "beta": 113.75}, "sites": [["Tl", "4e", 0, 0.4746, 0.25], ["Np", "4a", 0, 0, 0], ["Cl", "4e", 0, 0.0679, 0.25], ["Cl", "8f", 0.0866, 0.2892, 1.0085], ["Cl", "8f", 0.2148, 0.1171, 0.6198]], "relaxed_in": "r²SCAN+U (U = 1 eV on Np)", "starting_structure": "a calculated one from the Alexandria database"}, "values": {"sites": {"Np": {"isomer_shift_mm_per_s": -3, "quadrupole_coupling_mm_per_s": null}}}, "ground_state": {"method": "r²SCAN+U", "program": "dft", "energy_above_hull_meV_per_atom": 31, "magnetic_order": "antiferromagnetic", "kind_of_order_is_decided_in_this_method": false}, "notes_on_the_results": {"notes": ["At Np the calculation gives a quadrupole coupling eQVzz of +58.92 mm/s, from Vzz = +30.1 towards a neighbouring Cl and η = 0.24, with Vzz in 10²¹ V/m².", "No quadrupole coupling is given as a value, since the f shell may be partly filled, and this calculation can't be relied on for which of its orbitals are filled.", "No hyperfine field is given, since at Np it usually comes mostly from the 5f electrons' orbital moment, which needs spin–orbit coupling.", "The remaining notes are on the crystal's structure and ground state.", "The magnetic order is undecided, since the lowest states are too close to rank with confidence.", "The gap depends on the order: in r²SCAN+U and on the same k-points, another state, with a net moment of 3.0 μB per formula unit, has a gap that is 0.25 eV narrower.", "The electrons with a U may settle in several states, and this is the lowest that a search found in this cell."]}, "run_times": {"this_property": ["r²SCAN single point, 2 runs (14 atoms, spin-polarised): 28 s (30 k-points) and 54 s (75 k-points) on 16 vCPUs (Intel Xeon).", "r²SCAN single point with electric field gradients (14 atoms, 75 k-points, spin-polarised, 800 eV cutoff): 2.7 min on 16 vCPUs (Intel Xeon).", "Together these used 66 vCPU-minutes."]}}